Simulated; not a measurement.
{"formula": "Cr2Se3", "space_group": "R-3c", "property": "electric field gradients and quadrupole couplings", "method": {"name": "r²SCAN", "program": "dft", "known_error": "In our tests on 74 crystals, none a known magnet or with a U, 83 quadrupole couplings lay typically 10% from the measured ones, but small ones can be far off, and in four salts with nearly degenerate d orbitals Fe's Mössbauer splittings were mostly 1.6 to 3 times too large."}, "notes": ["The gradients are for atoms at rest. Vzz is the tensor's principal value of largest size. A coupling is the size of eQVzz/h, for the isotope's tabulated quadrupole moment Q (Stone, IAEA, INDC(NDS)-0833, 2021).", "The gradients are those of the magnetic state, whose order, uneven filling of the orbitals or slight distortion can give a site a gradient or an asymmetry that the structure's symmetry forbids. Where it makes a site's atoms differ, the largest is given. An NQR line leaves out the hyperfine field of that order, which would split it.", "The remaining notes are on the crystal's structure and ground state.", "r²SCAN can choose the wrong magnetic order, or give one to a crystal that really has none."], "caution": "The crystal's structure or ground state is in some doubt; see the notes after the results.", "structure": {"cell": {"a": 6.369, "c": 17.116}, "sites": [["Cr", "12c", 0, 0, 0.1542], ["Se", "18e", 0.3078, 0, 0.25]], "relaxed_in": "r²SCAN", "starting_structure": "a calculated one from the Alexandria database"}, "values": {"sites": {"Cr": {"Vzz_1e21_V_per_m2": 0.26, "asymmetry": 0.0, "Vzz_axis": "along c", "isotope": "53Cr", "quadrupole_coupling_size_MHz": 0.938, "highest_NQR_line_MHz": 0.469}, "Se": {"Vzz_1e21_V_per_m2": -9.1, "asymmetry": 0.08}}}, "ground_state": {"method": "r²SCAN", "program": "dft", "energy_above_hull_meV_per_atom": 17, "magnetic_order": "ferromagnetic"}, "notes_on_the_results": {"notes": ["By Löwdin's projections, Cr's d orbitals hold 4.74 electrons, and dxy + dx²−y² − (dxz + dyz)/2 − dz² is 0.00, with z along the axis of Vzz. These counts move charge from anions to cations, so they compare only between sites with like neighbours, and to about 0.03 electron. A positive imbalance makes Vzz more positive, but uneven p orbitals, which aren't counted, often outweigh it.", "The remaining notes are on the crystal's structure and ground state.", "The crystal lies 17 meV per atom above another structure of this formula, a measured one (COD 1527062) in space group R-3.", "Calculated moments can open a gap as narrow as this crystal's in one that is really a metal, as r²SCAN's do in TaSe₂, though a real gap may also be wider."]}, "run_times": {"this_property": ["r²SCAN single point with electric field gradients (10 atoms, 6×6×6 k-mesh, spin-polarised): 38 s on 4 vCPUs (AMD EPYC).", "r²SCAN single point (10 atoms, 6×6×6 k-mesh, spin-polarised): 45 s on 4 vCPUs (AMD EPYC).", "Together these used 5.5 vCPU-minutes."]}}